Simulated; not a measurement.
{"material": "Sn(100) on Mo-ended Mo₃Si(001) (A15 structure)", "family": "metal films on silicides and a germanide", "design": {"metal": "Sn(100)", "substrate": "Mo3Si(001):Mo"}, "interface": "Sn(100) on Mo-ended Mo₃Si(001) (A15 structure)", "metal_structure": "β-tin", "model": "A clean film on a clean face, at 0 K. It is strained to a common cell with at least six of its atoms to a layer, and never to a smaller one or a multiple of that, even where the two lattices match, so it usually meets the face at many different sites. The work of adhesion is the work to part them, or twice the metal's surface energy if that is less. The contact angle follows from it by the Young–Dupré equation.", "method": "r²SCAN+rVV10 with PAW at 450 eV, in the DFT code. The learned potential PET-MAD searched for the face's reconstruction and the film's placing, and DFT relaxed the lowest that it found, with the ceramic's lower half held and the film's outer layers rigid. There is no dipole correction. Each material's crystal and surface energy, and an insulator's band edges, were calculated once beforehand, and aren't among this design's timed runs.", "check_against_measurements": {"summary": "No measurement of wetting was found for these crystals, so the values are unchecked. On insulating oxides and halides, the same method's changes were 0.73 J/m² off, against 0.84 for predicting none.", "properties": {}}, "warnings": ["This face's ending names its highest atoms, or an ionic crystal's highest cation, which needn't make up its whole outer plane."], "caution": "Some of these results are doubtful; see the notes after them.", "work_of_adhesion_J_per_m2": 1.19, "work_to_part_J_per_m2": 2.66, "work_to_part_before_sides_relax_J_per_m2": 3.32, "work_to_part_by_PET_MAD_J_per_m2": 2.26, "given_back_as_sides_relax_J_per_m2": {"film": 0.45, "ceramic": 0.22}, "contact_angle_degrees": 0, "metal_surface_energy_J_per_m2": 0.59, "ceramic_surface_energy_mean_of_both_faces_J_per_m2": 3.13, "first_layer_above_highest_ceramic_atom_angstrom": 1.63, "first_layer_to_nearest_ceramic_atom": {"Sn–Mo": {"least_angstrom": 2.71, "mean_angstrom": 2.82, "film_atoms": 10, "film_atoms_near_the_least": 10, "near_means_within_angstrom": 0.35}, "Sn–Si": {"least_angstrom": 2.74, "mean_angstrom": 3.58, "film_atoms": 10, "film_atoms_near_the_least": 3, "near_means_within_angstrom": 0.35}}, "in_the_top_angstrom_of_a_cell_of_the_bare_face": "1 Mo and 1 Si", "area_angstrom2": 95.0, "film_principal_strains": [0.0508, -0.0229], "angle_as_laid_between_film_shortest_in_plane_bond_and_face_shortest_repeat_degrees": 4.4, "k_mesh": [4, 2, 1], "crystals": ["Mo₃Si is indexed in Pm-3n, with a = 4.874 Å, as DFT relaxed it. It started from the Crystallography Open Database's entry 1539541, which PET-MAD relaxed first."], "structure_relaxed_by_PET_MAD": {"cell_angstrom": [[4.874, 4.874, 0.0], [-9.748, 9.748, 0.0], [0.0, 0.0, 30.148]], "elements": ["Mo", "Mo", "Mo", "Mo", "Mo", "Mo", "Mo", "Mo", "Si", "Si", "Si", "Si", "Mo", "Mo", "Mo", "Mo", "Mo", "Mo", "Mo", "Mo", "Mo", "Mo", "Mo", "Mo", "Si", "Si", "Si", "Si", "Mo", "Mo", "Mo", "Mo", "Mo", "Mo", "Mo", "Mo", "Mo", "Mo", "Mo", "Mo", "Si", "Si", "Si", "Si", "Mo", "Mo", "Mo", "Mo", "Mo", "Mo", "Mo", "Mo", "Mo", "Mo", "Mo", "Mo", "Si", "Si", "Si", "Si", "Mo", "Mo", "Mo", "Mo", "Sn", "Sn", "Sn", "Sn", "Sn", "Sn", "Sn", "Sn", "Sn", "Sn", "Sn", "Sn", "Sn", "Sn", "Sn", "Sn", "Sn", "Sn", "Sn", "Sn", "Sn", "Sn", "Sn", "Sn", "Sn", "Sn", "Sn", "Sn", "Sn", "Sn", "Sn", "Sn", "Sn", "Sn", "Sn", "Sn", "Sn", "Sn", "Sn", "Sn"], "positions_angstrom": [[-3.638, 4.873, 5.65], [-3.638, 9.747, 5.65], [-8.512, 9.747, 5.65], [1.236, 4.873, 5.65], [-1.237, 4.875, 5.65], [-1.237, 9.749, 5.65], [-6.111, 9.749, 5.65], [3.637, 4.875, 5.65], [-2.438, 7.311, 5.5], [-2.438, 12.185, 5.5], [2.436, 2.437, 5.5], [2.436, 7.311, 5.5], [-4.874, 7.311, 6.526], [-4.874, 12.185, 6.526], [-0.0, 2.437, 6.526], [-0.0, 7.311, 6.526], [-2.437, 8.522, 7.917], [-7.311, 8.522, 7.917], [2.437, 3.648, 7.917], [-2.437, 3.648, 7.917], [-2.438, 6.1, 7.917], [-2.438, 10.974, 7.917], [-7.312, 10.974, 7.917], [2.437, 6.1, 7.917], [-0.0, 9.748, 7.918], [-4.874, 9.748, 7.918], [4.874, 4.874, 7.918], [-0.0, 4.874, 7.918], [-4.874, 7.311, 9.074], [-4.874, 12.185, 9.074], [-0.0, 2.437, 9.074], [-0.0, 7.311, 9.074], [-3.663, 4.864, 10.319], [-3.655, 9.757, 10.301], [-8.528, 9.752, 10.363], [1.212, 4.872, 10.323], [-1.222, 4.864, 10.319], [-1.213, 9.755, 10.307], [-6.091, 9.752, 10.358], [3.655, 4.875, 10.319], [-2.436, 7.316, 10.292], [-7.309, 7.33, 10.365], [2.44, 2.438, 10.367], [-2.434, 2.436, 10.353], [-4.876, 7.306, 11.584], [-4.862, 12.19, 11.6], [-0.0, 2.443, 11.607], [0.002, 7.311, 11.587], [-2.414, 8.538, 12.618], [-7.292, 8.552, 12.836], [2.438, 3.684, 12.722], [-2.466, 3.675, 12.754], [-2.458, 6.085, 12.625], [-2.403, 10.93, 12.703], [-7.294, 10.948, 12.799], [2.424, 6.064, 12.722], [-4.874, 4.867, 12.801], [-4.819, 9.744, 12.727], [-0.03, 0.014, 12.738], [-0.028, 4.882, 12.747], [-4.819, 7.357, 14.052], [-4.865, 12.212, 14.018], [0.103, 2.479, 14.036], [-0.111, 7.242, 14.063], [-2.609, 8.711, 15.35], [0.021, 8.5, 16.583], [-5.77, 9.772, 15.389], [-3.974, 14.678, 15.358], [-7.18, 16.834, 15.419], [-2.473, 11.7, 15.431], [0.26, 11.42, 16.793], [-7.144, 12.584, 15.536], [-9.248, 14.616, 15.659], [-12.111, 15.124, 15.246], [-1.421, 11.511, 19.157], [-2.601, 5.541, 18.862], [-3.946, 12.44, 17.979], [-6.793, 13.269, 18.581], [-9.595, 14.324, 18.666], [-2.415, 8.642, 18.757], [-8.811, 17.226, 19.089], [-5.272, 9.602, 18.552], [-3.271, 15.386, 18.81], [-6.088, 16.42, 18.226], [-3.187, 8.925, 21.714], [-0.262, 7.95, 21.714], [-6.111, 9.9, 21.714], [-4.162, 15.749, 21.714], [-7.086, 16.724, 21.714], [-2.943, 12.093, 21.714], [-0.018, 11.118, 21.714], [-5.867, 13.068, 21.714], [-8.792, 14.043, 21.714], [-11.716, 15.018, 21.714], [-0.75, 11.362, 24.648], [-2.699, 5.513, 24.648], [-3.674, 12.337, 24.648], [-6.598, 13.312, 24.648], [-9.523, 14.287, 24.648], [-2.456, 8.682, 24.648], [-9.279, 17.455, 24.648], [-5.38, 9.656, 24.648], [-3.43, 15.505, 24.648], [-6.355, 16.48, 24.648]]}, "structure_relaxed_by_DFT": {"cell_angstrom": [[4.874, 4.874, 0.0], [-9.748, 9.748, 0.0], [0.0, 0.0, 30.148]], "elements": ["Mo", "Mo", "Mo", "Mo", "Mo", "Mo", "Mo", "Mo", "Si", "Si", "Si", "Si", "Mo", "Mo", "Mo", "Mo", "Mo", "Mo", "Mo", "Mo", "Mo", "Mo", "Mo", "Mo", "Si", "Si", "Si", "Si", "Mo", "Mo", "Mo", "Mo", "Mo", "Mo", "Mo", "Mo", "Mo", "Mo", "Mo", "Mo", "Si", "Si", "Si", "Si", "Mo", "Mo", "Mo", "Mo", "Mo", "Mo", "Mo", "Mo", "Mo", "Mo", "Mo", "Mo", "Si", "Si", "Si", "Si", "Mo", "Mo", "Mo", "Mo", "Sn", "Sn", "Sn", "Sn", "Sn", "Sn", "Sn", "Sn", "Sn", "Sn", "Sn", "Sn", "Sn", "Sn", "Sn", "Sn", "Sn", "Sn", "Sn", "Sn", "Sn", "Sn", "Sn", "Sn", "Sn", "Sn", "Sn", "Sn", "Sn", "Sn", "Sn", "Sn", "Sn", "Sn", "Sn", "Sn", "Sn", "Sn", "Sn", "Sn"], "positions_angstrom": [[-3.638, 4.873, 5.65], [-3.638, 9.747, 5.65], [-8.512, 9.747, 5.65], [1.236, 4.873, 5.65], [-1.237, 4.875, 5.65], [-1.237, 9.749, 5.65], [-6.111, 9.749, 5.65], [3.637, 4.875, 5.65], [-2.438, 7.311, 5.5], [-2.438, 12.185, 5.5], [2.436, 2.437, 5.5], [2.436, 7.311, 5.5], [-4.874, 7.311, 6.526], [-4.874, 12.185, 6.526], [-0.0, 2.437, 6.526], [-0.0, 7.311, 6.526], [-2.437, 8.522, 7.917], [-7.311, 8.522, 7.917], [2.437, 3.648, 7.917], [-2.437, 3.648, 7.917], [-2.438, 6.1, 7.917], [-2.438, 10.974, 7.917], [-7.312, 10.974, 7.917], [2.437, 6.1, 7.917], [-0.0, 9.748, 7.918], [-4.874, 9.748, 7.918], [4.874, 4.874, 7.918], [-0.0, 4.874, 7.918], [-4.874, 7.311, 9.074], [-4.874, 12.185, 9.074], [0.0, 2.437, 9.074], [0.0, 7.311, 9.074], [-3.669, 4.863, 10.349], [-3.663, 9.754, 10.322], [-8.529, 9.751, 10.371], [1.206, 4.878, 10.345], [-1.215, 4.869, 10.342], [-1.204, 9.755, 10.334], [-6.088, 9.747, 10.374], [3.661, 4.879, 10.326], [-2.437, 7.314, 10.282], [-7.312, 7.319, 10.353], [2.437, 2.439, 10.343], [-2.438, 2.435, 10.342], [-4.886, 7.302, 11.567], [-4.865, 12.189, 11.564], [0.007, 2.453, 11.579], [-0.01, 7.317, 11.577], [-2.44, 8.525, 12.624], [-7.31, 8.552, 12.816], [2.45, 3.69, 12.709], [-2.458, 3.667, 12.761], [-2.466, 6.087, 12.636], [-2.42, 10.949, 12.722], [-7.299, 10.974, 12.766], [2.436, 6.073, 12.717], [-4.889, 4.868, 12.868], [-4.823, 9.762, 12.762], [-0.036, 0.022, 12.741], [-0.03, 4.881, 12.789], [-4.869, 7.383, 14.02], [-4.866, 12.23, 13.971], [0.09, 2.476, 13.982], [-0.114, 7.231, 14.035], [-2.665, 8.727, 15.34], [-0.048, 8.44, 16.574], [-5.809, 9.776, 15.386], [-4.0, 14.699, 15.329], [-7.205, 16.892, 15.4], [-2.527, 11.677, 15.461], [0.286, 11.311, 16.698], [-7.12, 12.575, 15.516], [-9.193, 14.603, 15.672], [-12.015, 15.15, 15.25], [-1.294, 11.502, 19.131], [-2.666, 5.539, 18.885], [-3.908, 12.372, 18.089], [-6.809, 13.225, 18.532], [-9.642, 14.297, 18.651], [-2.337, 8.601, 18.842], [-8.802, 17.196, 19.08], [-5.224, 9.574, 18.658], [-3.284, 15.332, 18.798], [-6.074, 16.366, 18.133], [-3.184, 8.925, 21.733], [-0.26, 7.95, 21.733], [-6.109, 9.9, 21.733], [-4.159, 15.748, 21.733], [-7.084, 16.723, 21.733], [-2.941, 12.093, 21.733], [-0.016, 11.118, 21.733], [-5.865, 13.068, 21.733], [-8.79, 14.043, 21.733], [-11.714, 15.017, 21.733], [-0.747, 11.362, 24.667], [-2.697, 5.513, 24.667], [-3.672, 12.337, 24.667], [-6.596, 13.312, 24.667], [-9.521, 14.286, 24.667], [-2.453, 8.681, 24.667], [-9.277, 17.454, 24.667], [-5.378, 9.656, 24.667], [-3.428, 15.505, 24.667], [-6.352, 16.48, 24.667]]}, "work_of_adhesion_is_capped": "The calculated work to part is larger than the metal's own work of cohesion, so the work of adhesion is the latter. The work to part is the interface's, and a margin of under about 0.1 J/m² doesn't settle which would break first.", "notes_on_the_results": {"warnings": ["The first layer's atoms have moved sideways against one another by 0.7 Å in rms, so that layer has turned or rearranged under the rest of the film, and the results are for that structure. In PET-MAD this placing takes 2.26 J/m² to part, against a median of 2.25 for all 16."]}, "run_times": ["search of a film's placings with PET-MAD (104 atoms): 169 s on 16 vCPUs (AMD EPYC).", "r²SCAN+rVV10 relaxation of a slab, 6 runs (40 to 104 atoms): 53 to 767 s each on 16 vCPUs (AMD EPYC, Intel Xeon)."]}